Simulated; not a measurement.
{"material": "Pt₃In on Si(110)", "family": "metallic compounds on silicon and germanium", "design": {"semiconductor": "Si", "face": "(110)", "contact": "Pt3In"}, "name": "Pt₃In on Si(110)", "semiconductor": "Si", "semiconductor_face": "(110)", "contact": "Pt3In", "contact_structure": "relaxed from COD 9009698", "contact_space_group": "Pm-3m", "spin": "none, so any magnetic order is left out", "terminating_element": null, "segregated_element": null, "method": "Periodic cells of alternating semiconductor and contact, each with two interfaces and its own orientation of the contact, which takes the strain. The learned potential PET-MAD chose each cell's endings and arrangement. Our DFT code then relaxed all but the semiconductor's middle in r²SCAN (PAW, 480 eV). A barrier joins r²SCAN's Fermi level to the bulk's HSE06 band edges through the electrostatic potential in that middle, with spin–orbit coupling in the valence edge. It and the interface energy are means of the cell's two interfaces. The interface energy is against the bulk semiconductor and the strained contact, whose strain energy is the learned potential's, at the chemical potentials given, and against the pure element for any added atoms. A relaxation has settled once its forces are under 0.12 eV/Å and the next step promises under 0.03 eV, or once they are under 0.35 eV/Å and two steps have gained under 0.03 eV.", "check_against_measurements": {"summary": "This method failed its comparison with measurements on such contacts. Against published barriers of 12 compound contacts on Si and Ge, half of them sputtered nitrides and most with one reading, it was 0.30 eV off (root mean square). The difference between two contacts was 0.36 eV off, which is worse than the 0.26 eV of predicting none, and had the right sign in only 7 of 18 pairs that differ by 0.2 eV or more. Three of the nitrides, including the worst miss, had an amorphous layer at the interface, which the calculation lacks, but it fails without them too. SiGe and interface energies are unchecked. So these values are this method's, and aren't known to be a real contact's.", "properties": {}}, "notes": ["every interface is clean and at 0 K; the search lets the outer 3 to 4 Å of each crystal mix, which for a reactive metal can take up most or all of the contact, as that may be only 11 Å thick", "the search is short and can miss the lowest arrangement, and the barriers have no image lowering or band bending", "the k-mesh is shifted to leave out the zone's centre, so states at a band's very edge aren't sampled; a negative barrier means that the Fermi level lies in the band, and its size is rough", "VASP supplied the band edges' small steps from the k-mesh to the true extrema, and the spin–orbit shift"], "caution": "Some of these results are doubtful; see the notes after them.", "electron_barrier_eV": 0.57, "hole_barrier_eV": 0.55, "hse06_band_gap_eV": 1.12, "interface_energy_J_per_m2": -1.27, "values_are": "means over the cells", "cells_without_a_result": 0, "barrier_standard_error_eV": 0.08, "barrier_standard_error_is": "from the 0.14 eV by which such a contact's cells usually scatter", "chemical_potentials_against_the_elements_eV": {"Si": 0.0, "Pt": -0.29, "In": -0.87}, "cells": [{"contact_face": "(110)", "contact_strains_percent": [-4.2, -4.2], "area_angstrom2": 41.8, "formula": "In8Pt29Si52", "electron_barrier_eV": 0.56, "hole_barrier_eV": 0.56, "interface_energy_J_per_m2": -1.41, "rough_electron_barriers_at_the_semiconductors_upper_and_lower_faces_from_the_field_in_its_middle_eV": [0.5, 0.62], "depth_of_the_deepest_atom_whose_bonding_differs_from_the_bulks_angstrom": 4.0, "k_mesh": [4, 4, 1], "largest_force_eV_per_angstrom": 0.118, "relaxation_settled": true, "thickest_mixed_layer_angstrom": 5.1, "contact_atoms": 37, "contact_atoms_over_3.6_angstrom_from_the_semiconductors": 13, "structure_from_the_learned_potential": {"lattice_angstrom": [[3.846, 5.44, 0.0], [-3.846, 5.44, 0.0], [1.37, 0.478, 38.303]], "species": ["Pt", "In", "Pt", "Pt", "In", "Si", "Si", "Pt", "Pt", "Pt", "Si", "Si", "Pt", "Si", "Pt", "Si", "Pt", "Pt", "Si", "Si", "Si", "Si", "Si", "Si", "Si", "Si", "Si", "Si", "Si", "Si", "Si", "Si", "Si", "Si", "Si", "Si", "Si", "Si", "Si", "Si", "Si", "Si", "Si", "Si", "Si", "Si", "Si", "Si", "Si", "Si", "Si", "Si", "Si", "Si", "Si", "Si", "Si", "Pt", "Si", "Si", "Pt", "Pt", "Si", "Pt", "Si", "Si", "Si", "Pt", "Pt", "Si", "Pt", "In", "In", "Pt", "Pt", "Pt", "Pt", "Pt", "Pt", "In", "In", "Pt", "Pt", "Pt", "Pt", "Pt", "Pt", "In", "In"], "cartesian_positions_angstrom": [[0.303, 2.107, -16.088], [-0.179, 7.552, -15.689], [0.451, 4.88, -15.883], [-0.294, 10.196, -15.498], [-1.576, 3.434, -14.45], [-2.9, 6.307, -14.26], [1.891, 5.517, -13.9], [-0.598, 5.858, -13.545], [1.75, 3.214, -13.479], [-0.52, 1.542, -12.508], [-2.357, 5.633, -11.881], [0.027, 4.024, -11.845], [-2.368, 3.294, -11.504], [-0.946, 8.832, -11.439], [-0.301, 6.561, -10.937], [2.046, 6.891, -10.016], [-3.854, 5.401, -9.999], [1.269, 4.212, -9.816], [-2.24, 7.121, -9.598], [0.022, 6.216, -8.622], [0.021, 9.674, -7.886], [-2.091, 2.593, -7.852], [-0.103, 3.994, -7.671], [-1.858, 8.232, -7.568], [-1.914, 6.78, -5.717], [1.926, 6.804, -5.806], [-3.837, 5.435, -5.821], [0.003, 5.422, -5.77], [0.0, 9.519, -3.846], [0.0, 4.08, -3.846], [1.923, 2.72, -3.846], [-1.923, 2.72, -3.846], [-1.923, 6.8, -1.923], [1.923, 6.8, -1.923], [-3.846, 5.44, -1.923], [0.0, 5.44, -1.923], [0.0, 9.519, 0.0], [0.0, 4.08, 0.0], [-1.923, 8.159, 0.0], [-1.923, 2.72, 0.0], [-1.923, 6.8, 1.923], [1.923, 6.8, 1.923], [-3.846, 5.44, 1.923], [0.0, 5.44, 1.923], [0.0, 9.519, 3.846], [0.0, 4.08, 3.846], [-1.923, 8.159, 3.846], [-1.923, 2.72, 3.846], [-1.926, 6.81, 5.781], [1.904, 6.782, 5.761], [-3.839, 5.422, 5.791], [-0.022, 5.442, 5.742], [0.061, 4.057, 7.623], [-1.876, 8.152, 7.726], [-0.107, 9.692, 7.862], [2.226, 7.803, 7.85], [3.073, 6.07, 9.202], [-1.995, 4.191, 9.302], [0.039, 5.419, 9.534], [-2.221, 6.691, 9.537], [-0.127, 7.758, 10.283], [1.705, 5.581, 11.151], [-1.77, 2.68, 11.216], [0.238, 1.467, 11.592], [-0.323, 9.663, 11.773], [-1.352, 7.225, 12.247], [0.496, 3.797, 12.313], [-1.87, 4.752, 12.334], [-1.31, 9.066, 13.887], [-2.808, 3.906, 14.385], [-0.303, 3.843, 14.525], [-0.414, 1.08, 14.513], [-0.426, 6.571, 14.861], [1.63, 5.194, 16.086], [1.594, 7.89, 16.142], [1.423, 2.481, 16.237], [-2.396, 5.234, 16.252], [-0.446, 1.09, 17.796], [-0.338, 6.583, 17.724], [-0.438, 9.257, 17.728], [-0.377, 3.864, 17.751], [1.561, 7.908, 19.312], [-2.345, 7.928, 19.26], [-2.286, 5.162, 19.206], [1.479, 5.198, 19.368], [-0.33, 9.282, 20.708], [-0.572, 3.832, 21.097], [-0.475, 6.466, 20.733], [-0.298, 1.141, 20.736]]}, "structure_relaxed_in_r2scan": {"lattice_angstrom": [[3.846, 5.44, 0.0], [-3.846, 5.44, 0.0], [1.383, 0.499, 38.262]], "species": ["Pt", "In", "Pt", "Pt", "In", "Si", "Si", "Pt", "Pt", "Pt", "Si", "Si", "Pt", "Si", "Pt", "Si", "Pt", "Pt", "Si", "Si", "Si", "Si", "Si", "Si", "Si", "Si", "Si", "Si", "Si", "Si", "Si", "Si", "Si", "Si", "Si", "Si", "Si", "Si", "Si", "Si", "Si", "Si", "Si", "Si", "Si", "Si", "Si", "Si", "Si", "Si", "Si", "Si", "Si", "Si", "Si", "Si", "Si", "Pt", "Si", "Si", "Pt", "Pt", "Si", "Pt", "Si", "Si", "Si", "Pt", "Pt", "Si", "Pt", "In", "In", "Pt", "Pt", "Pt", "Pt", "Pt", "Pt", "In", "In", "Pt", "Pt", "Pt", "Pt", "Pt", "Pt", "In", "In"], "cartesian_positions_angstrom": [[0.294, 2.102, -16.049], [-0.179, 7.536, -15.707], [0.408, 4.866, -15.936], [-0.218, 10.185, -15.522], [-1.608, 3.414, -14.426], [-2.878, 6.301, -14.239], [1.94, 5.488, -13.98], [-0.572, 5.818, -13.567], [1.704, 3.246, -13.436], [-0.514, 1.514, -12.502], [-2.338, 5.611, -11.888], [0.028, 3.95, -11.778], [-2.364, 3.29, -11.504], [-0.927, 8.832, -11.457], [-0.298, 6.554, -10.956], [2.077, 6.949, -9.967], [-3.847, 5.433, -9.994], [1.33, 4.196, -9.804], [-2.217, 7.141, -9.585], [0.08, 6.2, -8.657], [0.006, 9.666, -7.876], [-2.049, 2.652, -7.836], [-0.065, 3.994, -7.636], [-1.858, 8.213, -7.528], [-1.924, 6.77, -5.702], [1.911, 6.821, -5.811], [-3.862, 5.438, -5.823], [0.0, 5.423, -5.757], [0.0, 9.519, -3.846], [0.0, 4.08, -3.846], [1.923, 2.72, -3.846], [-1.923, 2.72, -3.846], [-1.923, 6.8, -1.923], [1.923, 6.8, -1.923], [-3.846, 5.44, -1.923], [0.0, 5.44, -1.923], [0.0, 9.519, 0.0], [0.0, 4.08, 0.0], [-1.923, 8.159, 0.0], [-1.923, 2.72, 0.0], [-1.923, 6.8, 1.923], [1.923, 6.8, 1.923], [-3.846, 5.44, 1.923], [0.0, 5.44, 1.923], [0.0, 9.519, 3.846], [0.0, 4.08, 3.846], [-1.923, 8.159, 3.846], [-1.923, 2.72, 3.846], [-1.936, 6.817, 5.789], [1.884, 6.785, 5.751], [-3.85, 5.434, 5.783], [-0.035, 5.44, 5.75], [0.056, 4.063, 7.634], [-1.871, 8.166, 7.732], [-0.1, 9.681, 7.814], [2.264, 7.791, 7.827], [3.136, 6.047, 9.147], [-2.001, 4.15, 9.29], [-0.008, 5.387, 9.601], [-2.23, 6.7, 9.535], [-0.082, 7.714, 10.324], [1.742, 5.595, 11.119], [-1.715, 2.69, 11.192], [0.262, 1.457, 11.613], [-0.359, 9.649, 11.802], [-1.345, 7.218, 12.238], [0.514, 3.822, 12.292], [-1.912, 4.735, 12.36], [-1.333, 9.018, 13.917], [-2.829, 3.895, 14.373], [-0.284, 3.844, 14.516], [-0.399, 1.095, 14.511], [-0.406, 6.562, 14.86], [1.639, 5.188, 16.076], [1.601, 7.898, 16.132], [1.431, 2.487, 16.264], [-2.371, 5.228, 16.22], [-0.443, 1.056, 17.77], [-0.338, 6.578, 17.712], [-0.413, 9.242, 17.711], [-0.383, 3.86, 17.76], [1.576, 7.9, 19.27], [-2.347, 7.915, 19.225], [-2.289, 5.164, 19.194], [1.479, 5.202, 19.331], [-0.332, 9.276, 20.668], [-0.562, 3.842, 21.067], [-0.476, 6.467, 20.717], [-0.286, 1.157, 20.732]]}}, {"contact_face": "(110)", "contact_strains_percent": [-4.2, -4.2], "area_angstrom2": 62.8, "formula": "In12Pt42Si76", "electron_barrier_eV": 0.5, "hole_barrier_eV": 0.62, "interface_energy_J_per_m2": -1.41, "k_mesh": [4, 4, 1], "largest_force_eV_per_angstrom": 0.115, "relaxation_settled": true, "thickest_mixed_layer_angstrom": 4.1, "contact_atoms": 54, "contact_atoms_over_3.6_angstrom_from_the_semiconductors": 16, "structure_from_the_learned_potential": {"lattice_angstrom": [[3.846, 5.44, 0.0], [-7.693, 5.44, 0.0], [3.697, -2.272, 37.914]], "species": ["Pt", "Pt", "In", "Pt", "Si", "Pt", "Pt", "Pt", "Si", "Pt", "In", "In", "Pt", "Pt", "Si", "Si", "Si", "Pt", "Pt", "Pt", "Pt", "Pt", "Pt", "Si", "Si", "Si", "Si", "Si", "Si", "Si", "Si", "Si", "Si", "Si", "Si", "Si", "Si", "Si", "Si", "Si", "Si", "Si", "Si", "Si", "Si", "Si", "Si", "Si", "Si", "Si", "Si", "Si", "Si", "Si", "Si", "Si", "Si", "Si", "Si", "Si", "Si", "Si", "Si", "Si", "Si", "Si", "Si", "Si", "Si", "Si", "Si", "Si", "Si", "Si", "Si", "Si", "Si", "Si", "Si", "Si", "Si", "Si", "Si", "Si", "Si", "Si", "Si", "Si", "Si", "Pt", "Pt", "Si", "Pt", "Pt", "Si", "Pt", "Pt", "Pt", "Si", "Si", "Si", "Pt", "In", "In", "Pt", "In", "Pt", "Pt", "Pt", "Pt", "Pt", "Pt", "Pt", "Pt", "Pt", "In", "In", "In", "Pt", "Pt", "Pt", "Pt", "Pt", "Pt", "Pt", "Pt", "Pt", "In", "In", "In"], "cartesian_positions_angstrom": [[-4.918, 5.626, -16.016], [-3.688, 10.175, -15.956], [-1.219, 6.867, -15.742], [1.407, 3.668, -15.658], [-1.0, 4.08, -15.124], [-0.762, 1.854, -15.532], [-3.758, 7.813, -14.583], [-2.874, 5.185, -14.168], [2.086, 5.534, -14.293], [-2.985, 2.451, -14.098], [-5.314, 3.875, -13.995], [-6.278, 6.988, -13.881], [-0.118, 5.393, -13.343], [-3.804, 10.249, -13.004], [-3.304, 6.796, -12.482], [0.12, 7.618, -11.898], [0.011, 3.712, -11.687], [-5.144, 8.38, -11.418], [-2.386, 4.202, -11.237], [-5.02, 5.475, -11.545], [-2.112, 8.388, -11.301], [1.562, 5.609, -11.076], [0.248, 1.38, -11.05], [-3.859, 10.004, -10.231], [-1.728, 2.239, -10.054], [-0.325, 5.241, -9.714], [-5.59, 6.98, -9.583], [-1.941, 6.896, -9.529], [-3.746, 5.395, -9.502], [-3.826, 9.535, -7.816], [-1.923, 2.72, -7.728], [-0.022, 4.08, -7.683], [-1.921, 8.185, -7.596], [-3.84, 4.062, -7.608], [1.933, 2.765, -7.617], [-1.921, 6.792, -5.73], [-5.771, 6.797, -5.75], [-1.912, 1.344, -5.807], [-3.844, 5.456, -5.736], [0.006, -0.009, -5.834], [0.001, 5.445, -5.769], [-3.846, 4.08, -3.846], [-3.846, 9.519, -3.846], [0.0, 4.08, -3.846], [-1.923, 8.159, -3.846], [1.923, 2.72, -3.846], [-1.923, 2.72, -3.846], [-1.923, 6.8, -1.923], [-5.77, 6.8, -1.923], [-1.923, 1.36, -1.923], [-3.846, 5.44, -1.923], [0.0, 0.0, -1.923], [0.0, 5.44, -1.923], [-3.846, 4.08, 0.0], [-3.846, 9.519, 0.0], [0.0, 4.08, 0.0], [-1.923, 8.159, 0.0], [1.923, 2.72, 0.0], [-1.923, 2.72, 0.0], [-1.923, 6.8, 1.923], [-5.77, 6.8, 1.923], [-1.923, 1.36, 1.923], [-3.846, 5.44, 1.923], [0.0, 0.0, 1.923], [0.0, 5.44, 1.923], [-3.846, 4.08, 3.846], [-3.846, 9.519, 3.846], [0.0, 4.08, 3.846], [-1.923, 8.159, 3.846], [1.923, 2.72, 3.846], [-1.923, 2.72, 3.846], [-1.936, 6.789, 5.792], [-5.749, 6.79, 5.788], [-1.941, 1.356, 5.739], [-3.845, 5.406, 5.818], [-0.007, 0.059, 5.696], [-0.011, 5.434, 5.778], [-3.88, 9.562, 7.54], [0.012, 4.059, 7.689], [-1.898, 2.686, 7.662], [-1.968, 8.209, 7.678], [-3.816, 4.03, 7.77], [-5.754, 8.149, 7.713], [-1.936, 1.359, 9.592], [-2.756, 7.302, 9.688], [0.257, 5.156, 9.764], [-3.961, 10.657, 9.606], [-3.726, 5.17, 9.834], [-5.465, 7.45, 9.986], [-5.819, 5.317, 10.803], [-1.654, 5.499, 11.067], [-1.693, 3.107, 11.259], [-3.998, 8.864, 11.229], [0.76, 3.427, 11.314], [-1.669, 8.188, 11.637], [-0.516, 1.014, 11.774], [0.405, 7.015, 12.056], [-3.796, 4.337, 12.43], [2.24, 4.578, 12.779], [-3.781, 6.149, 13.876], [-2.79, 2.99, 14.043], [-4.436, 8.372, 14.114], [0.692, 1.874, 14.116], [-0.709, 5.457, 14.184], [1.957, 6.257, 14.34], [-1.86, 9.206, 14.454], [-2.474, 6.804, 15.738], [-1.198, 3.27, 15.729], [-5.14, 6.05, 15.828], [1.338, 4.054, 15.831], [-3.814, 10.546, 15.857], [0.015, 7.733, 15.98], [-1.935, 9.163, 17.355], [0.647, 1.896, 17.448], [-0.568, 5.429, 17.379], [-4.475, 8.26, 17.404], [1.969, 6.369, 17.437], [-3.178, 4.604, 17.316], [-5.121, 5.922, 18.894], [1.314, 4.111, 19.051], [0.005, 7.785, 18.891], [-2.562, 6.846, 18.796], [-3.835, 10.487, 19.016], [-1.255, 3.257, 18.894], [-4.497, 8.027, 20.553], [1.941, 6.494, 20.45], [-3.122, 4.636, 20.316], [0.638, 1.832, 20.527], [-0.612, 5.596, 20.456], [-1.982, 9.055, 20.341]]}, "structure_relaxed_in_r2scan": {"lattice_angstrom": [[3.846, 5.44, 0.0], [-7.693, 5.44, 0.0], [3.651, -2.261, 37.928]], "species": ["Pt", "Pt", "In", "Pt", "Si", "Pt", "Pt", "Pt", "Si", "Pt", "In", "In", "Pt", "Pt", "Si", "Si", "Si", "Pt", "Pt", "Pt", "Pt", "Pt", "Pt", "Si", "Si", "Si", "Si", "Si", "Si", "Si", "Si", "Si", "Si", "Si", "Si", "Si", "Si", "Si", "Si", "Si", "Si", "Si", "Si", "Si", "Si", "Si", "Si", "Si", "Si", "Si", "Si", "Si", "Si", "Si", "Si", "Si", "Si", "Si", "Si", "Si", "Si", "Si", "Si", "Si", "Si", "Si", "Si", "Si", "Si", "Si", "Si", "Si", "Si", "Si", "Si", "Si", "Si", "Si", "Si", "Si", "Si", "Si", "Si", "Si", "Si", "Si", "Si", "Si", "Si", "Pt", "Pt", "Si", "Pt", "Pt", "Si", "Pt", "Pt", "Pt", "Si", "Si", "Si", "Pt", "In", "In", "Pt", "In", "Pt", "Pt", "Pt", "Pt", "Pt", "Pt", "Pt", "Pt", "Pt", "In", "In", "In", "Pt", "Pt", "Pt", "Pt", "Pt", "Pt", "Pt", "Pt", "Pt", "In", "In", "In"], "cartesian_positions_angstrom": [[-4.916, 5.625, -15.96], [-3.662, 10.079, -15.949], [-1.185, 6.89, -15.672], [1.399, 3.633, -15.724], [-0.991, 3.988, -15.187], [-0.731, 1.742, -15.478], [-3.717, 7.75, -14.513], [-2.834, 5.13, -14.195], [2.112, 5.423, -14.321], [-2.954, 2.436, -14.079], [-5.304, 3.9, -13.947], [-6.278, 7.088, -13.796], [-0.091, 5.349, -13.418], [-3.792, 10.304, -12.964], [-3.418, 6.595, -12.424], [0.022, 7.497, -11.965], [-0.183, 3.823, -11.597], [-5.05, 8.344, -11.445], [-2.603, 4.093, -11.31], [-5.206, 5.374, -11.313], [-2.169, 8.215, -11.358], [1.57, 5.588, -11.13], [0.213, 1.554, -11.081], [-3.83, 10.075, -10.306], [-1.813, 2.222, -10.066], [-0.198, 5.285, -9.623], [-5.604, 7.046, -9.601], [-1.926, 6.845, -9.502], [-3.715, 5.346, -9.483], [-3.825, 9.581, -7.859], [-1.925, 2.714, -7.72], [-0.006, 4.071, -7.635], [-1.936, 8.202, -7.618], [-3.839, 4.051, -7.579], [1.959, 2.775, -7.601], [-1.926, 6.807, -5.743], [-5.767, 6.793, -5.744], [-1.902, 1.343, -5.796], [-3.841, 5.457, -5.73], [0.013, -0.014, -5.839], [0.002, 5.46, -5.749], [-3.846, 4.08, -3.846], [-3.846, 9.519, -3.846], [0.0, 4.08, -3.846], [-1.923, 8.159, -3.846], [1.923, 2.72, -3.846], [-1.923, 2.72, -3.846], [-1.923, 6.8, -1.923], [-5.77, 6.8, -1.923], [-1.923, 1.36, -1.923], [-3.846, 5.44, -1.923], [0.0, 0.0, -1.923], [0.0, 5.44, -1.923], [-3.846, 4.08, 0.0], [-3.846, 9.519, 0.0], [0.0, 4.08, 0.0], [-1.923, 8.159, 0.0], [1.923, 2.72, 0.0], [-1.923, 2.72, 0.0], [-1.923, 6.8, 1.923], [-5.77, 6.8, 1.923], [-1.923, 1.36, 1.923], [-3.846, 5.44, 1.923], [0.0, 0.0, 1.923], [0.0, 5.44, 1.923], [-3.846, 4.08, 3.846], [-3.846, 9.519, 3.846], [0.0, 4.08, 3.846], [-1.923, 8.159, 3.846], [1.923, 2.72, 3.846], [-1.923, 2.72, 3.846], [-1.934, 6.789, 5.791], [-5.742, 6.786, 5.774], [-1.929, 1.36, 5.736], [-3.842, 5.404, 5.805], [0.004, 0.051, 5.699], [-0.0, 5.444, 5.758], [-3.855, 9.552, 7.55], [0.041, 4.057, 7.646], [-1.882, 2.704, 7.639], [-1.956, 8.182, 7.698], [-3.822, 4.03, 7.746], [-5.728, 8.14, 7.694], [-1.896, 1.364, 9.555], [-2.712, 7.259, 9.727], [0.284, 5.195, 9.681], [-3.976, 10.655, 9.61], [-3.752, 5.164, 9.808], [-5.44, 7.411, 9.961], [-5.832, 5.292, 10.822], [-1.637, 5.365, 10.955], [-1.738, 3.01, 11.271], [-4.009, 8.844, 11.221], [0.757, 3.472, 11.23], [-1.676, 8.318, 11.654], [-0.498, 1.013, 11.812], [0.251, 7.037, 12.125], [-3.75, 4.378, 12.5], [2.23, 4.569, 12.767], [-3.801, 6.166, 13.934], [-2.789, 3.005, 14.079], [-4.447, 8.385, 14.117], [0.7, 1.854, 14.16], [-0.732, 5.494, 14.289], [1.947, 6.26, 14.308], [-1.871, 9.227, 14.484], [-2.519, 6.864, 15.816], [-1.201, 3.246, 15.765], [-5.147, 6.061, 15.871], [1.336, 4.073, 15.846], [-3.834, 10.571, 15.898], [0.021, 7.746, 16.013], [-1.924, 9.177, 17.407], [0.659, 1.931, 17.481], [-0.577, 5.438, 17.401], [-4.475, 8.293, 17.448], [1.968, 6.376, 17.472], [-3.179, 4.621, 17.341], [-5.099, 5.954, 18.923], [1.307, 4.144, 19.063], [0.008, 7.778, 18.919], [-2.555, 6.856, 18.871], [-3.823, 10.527, 19.025], [-1.263, 3.269, 18.901], [-4.536, 8.123, 20.571], [1.94, 6.495, 20.508], [-3.148, 4.598, 20.36], [0.616, 1.876, 20.544], [-0.611, 5.558, 20.485], [-1.985, 9.084, 20.353]]}}, {"contact_face": "(100)", "contact_strains_percent": [1.6, -4.2], "area_angstrom2": 62.8, "formula": "In12Pt45Si84", "electron_barrier_eV": 0.64, "hole_barrier_eV": 0.48, "interface_energy_J_per_m2": -1.0, "rough_electron_barriers_at_the_semiconductors_upper_and_lower_faces_from_the_field_in_its_middle_eV": [0.45, 0.83], "k_mesh": [6, 2, 1], "largest_force_eV_per_angstrom": 0.098, "relaxation_settled": true, "thickest_mixed_layer_angstrom": 4.3, "contact_atoms": 57, "contact_atoms_over_3.6_angstrom_from_the_semiconductors": 28, "structure_from_the_learned_potential": {"lattice_angstrom": [[0.0, 5.44, 0.0], [-11.539, 0.0, 0.0], [4.704, -1.476, 41.181]], "species": ["In", "In", "In", "In", "Pt", "Pt", "Pt", "Pt", "Si", "Si", "Pt", "Si", "Pt", "Pt", "Si", "Si", "Pt", "Pt", "Pt", "Pt", "Pt", "Si", "Si", "Si", "Si", "Si", "Si", "Si", "Pt", "Si", "Si", "Si", "Si", "Si", "Si", "Si", "Si", "Si", "Si", "Si", "Si", "Si", "Si", "Si", "Si", "Si", "Si", "Si", "Si", "Si", "Si", "Si", "Si", "Si", "Si", "Si", "Si", "Si", "Si", "Si", "Si", "Si", "Si", "Si", "Si", "Si", "Si", "Si", "Si", "Si", "Si", "Si", "Si", "Si", "Si", "Si", "Si", "Si", "Si", "Si", "Si", "Si", "Si", "Si", "Si", "Si", "Si", "Si", "Si", "Si", "Si", "Si", "Si", "Si", "Si", "Si", "Si", "Pt", "Si", "Si", "Si", "Pt", "Pt", "Pt", "Pt", "Si", "Pt", "Pt", "Pt", "Pt", "In", "In", "In", "Pt", "Pt", "In", "Pt", "Pt", "Pt", "Pt", "Pt", "Pt", "Pt", "Pt", "Pt", "In", "In", "In", "In", "Pt", "Pt", "Pt", "Pt", "Pt", "Pt", "Pt", "Pt", "Pt", "Pt", "Pt", "Pt"], "cartesian_positions_angstrom": [[-7.428, 0.907, -17.703], [-4.368, 4.02, -17.624], [-10.137, 3.551, -17.578], [-1.462, 0.607, -17.513], [-10.239, 0.802, -17.563], [-4.596, 1.294, -17.303], [-1.642, 3.271, -17.172], [-7.025, 3.675, -17.102], [-3.184, 2.213, -15.653], [-5.898, 2.198, -15.492], [-3.011, 5.052, -15.392], [-10.11, 0.132, -15.365], [-11.133, 2.412, -15.287], [-8.312, 1.864, -15.218], [-7.368, 4.908, -15.098], [-1.238, 3.828, -14.434], [-4.53, 3.124, -13.784], [-9.134, 4.191, -13.735], [-2.074, 1.631, -13.617], [-6.25, 0.814, -13.393], [-11.5, 0.115, -13.35], [-4.012, 0.127, -13.274], [-9.78, 1.824, -13.268], [-7.38, 4.518, -11.954], [-5.9, 2.636, -11.698], [-1.758, 2.699, -11.535], [-3.755, 3.977, -11.489], [-11.378, 4.109, -11.484], [-9.291, 2.994, -11.344], [-7.742, 5.432, -9.722], [-5.807, 1.38, -9.677], [-3.884, 0.014, -9.65], [-1.907, 1.322, -9.631], [-9.595, 1.447, -9.611], [-11.477, 0.035, -9.574], [-7.687, 4.091, -7.748], [-5.772, 2.722, -7.729], [-3.849, 4.088, -7.718], [-1.921, 2.719, -7.716], [-11.519, 4.074, -7.681], [-9.595, 2.718, -7.647], [-1.925, 1.366, -5.778], [-9.606, 1.348, -5.748], [-5.768, 1.371, -5.787], [-0.002, 0.002, -5.765], [-7.68, -0.007, -5.792], [-3.848, -0.0, -5.779], [0.0, 4.08, -3.846], [-7.693, 4.08, -3.846], [-3.846, 4.08, -3.846], [-9.616, 2.72, -3.846], [-5.77, 2.72, -3.846], [-1.923, 2.72, -3.846], [-9.616, 1.36, -1.923], [-5.77, 1.36, -1.923], [-1.923, 1.36, -1.923], [-7.693, 0.0, -1.923], [-3.846, 0.0, -1.923], [0.0, 0.0, -1.923], [-7.693, 4.08, 0.0], [-3.846, 4.08, 0.0], [0.0, 4.08, 0.0], [-5.77, 2.72, 0.0], [-1.923, 2.72, 0.0], [-9.616, 2.72, 0.0], [-5.77, 1.36, 1.923], [-1.923, 1.36, 1.923], [-9.616, 1.36, 1.923], [-3.846, 0.0, 1.923], [0.0, 0.0, 1.923], [-7.693, 0.0, 1.923], [-3.846, 4.08, 3.846], [0.0, 4.08, 3.846], [-7.693, 4.08, 3.846], [-1.923, 2.72, 3.846], [-9.616, 2.72, 3.846], [-5.77, 2.72, 3.846], [-1.925, 1.368, 5.776], [-9.623, 1.351, 5.76], [-5.772, 1.348, 5.759], [-0.017, -0.0, 5.785], [-7.688, -0.004, 5.78], [-3.847, -0.005, 5.771], [-9.627, 2.793, 7.618], [-3.867, 4.037, 7.668], [-1.937, 2.718, 7.708], [-5.768, 2.665, 7.699], [-7.669, 4.057, 7.705], [-0.018, 4.102, 7.741], [-9.582, 1.452, 9.485], [-1.983, 1.258, 9.552], [-7.759, 0.022, 9.596], [-5.726, 1.268, 9.605], [-3.862, 5.241, 9.669], [-11.508, 0.062, 9.66], [-5.349, 2.443, 11.606], [-8.986, 2.209, 11.631], [-3.601, 4.055, 11.694], [-2.278, 2.091, 11.71], [-8.352, 4.952, 11.836], [-11.539, 4.906, 11.938], [-7.168, 3.228, 12.885], [-4.026, 1.228, 13.138], [-10.022, 3.544, 13.195], [-9.944, 0.789, 13.213], [-5.174, 4.596, 13.291], [-1.309, 3.54, 13.319], [-1.251, 0.83, 13.403], [-6.997, 0.621, 13.436], [-8.438, 2.185, 15.433], [-2.644, 4.881, 15.451], [-5.519, 2.203, 15.465], [-11.303, 2.182, 15.451], [-11.288, 4.893, 15.475], [-2.637, 2.169, 15.54], [-8.452, 4.875, 15.495], [-5.436, 4.893, 15.581], [-4.056, 3.536, 17.558], [-1.176, 0.818, 17.544], [-9.859, 3.533, 17.524], [-6.982, 0.824, 17.495], [-6.981, 3.532, 17.504], [-4.057, 0.823, 17.573], [-1.18, 3.542, 17.533], [-9.862, 0.823, 17.523], [-5.55, 2.156, 19.544], [-2.615, 4.913, 19.574], [-11.286, 2.196, 19.585], [-8.394, 4.908, 19.54], [-5.556, 4.891, 19.558], [-2.616, 2.193, 19.582], [-11.277, 4.927, 19.587], [-8.412, 2.164, 19.568], [-4.091, 3.489, 21.574], [-1.196, 0.897, 21.657], [-9.789, 3.594, 21.556], [-7.032, 0.763, 21.684], [-6.961, 3.461, 21.584], [-4.096, 0.802, 21.568], [-1.194, 3.6, 21.621], [-9.852, 0.852, 21.674]]}, "structure_relaxed_in_r2scan": {"lattice_angstrom": [[0.0, 5.44, 0.0], [-11.539, 0.0, 0.0], [4.618, -1.48, 41.171]], "species": ["In", "In", "In", "In", "Pt", "Pt", "Pt", "Pt", "Si", "Si", "Pt", "Si", "Pt", "Pt", "Si", "Si", "Pt", "Pt", "Pt", "Pt", "Pt", "Si", "Si", "Si", "Si", "Si", "Si", "Si", "Pt", "Si", "Si", "Si", "Si", "Si", "Si", "Si", "Si", "Si", "Si", "Si", "Si", "Si", "Si", "Si", "Si", "Si", "Si", "Si", "Si", "Si", "Si", "Si", "Si", "Si", "Si", "Si", "Si", "Si", "Si", "Si", "Si", "Si", "Si", "Si", "Si", "Si", "Si", "Si", "Si", "Si", "Si", "Si", "Si", "Si", "Si", "Si", "Si", "Si", "Si", "Si", "Si", "Si", "Si", "Si", "Si", "Si", "Si", "Si", "Si", "Si", "Si", "Si", "Si", "Si", "Si", "Si", "Si", "Pt", "Si", "Si", "Si", "Pt", "Pt", "Pt", "Pt", "Si", "Pt", "Pt", "Pt", "Pt", "In", "In", "In", "Pt", "Pt", "In", "Pt", "Pt", "Pt", "Pt", "Pt", "Pt", "Pt", "Pt", "Pt", "In", "In", "In", "In", "Pt", "Pt", "Pt", "Pt", "Pt", "Pt", "Pt", "Pt", "Pt", "Pt", "Pt", "Pt"], "cartesian_positions_angstrom": [[-7.362, 0.853, -17.725], [-4.355, 3.98, -17.647], [-10.127, 3.595, -17.487], [-1.397, 0.623, -17.454], [-10.144, 0.849, -17.487], [-4.453, 1.254, -17.319], [-1.586, 3.339, -17.391], [-6.997, 3.658, -17.319], [-3.078, 2.343, -15.711], [-5.902, 1.76, -15.523], [-2.935, 4.869, -15.343], [-9.84, 0.298, -15.271], [-11.525, 2.216, -15.407], [-8.316, 2.189, -15.449], [-6.779, 4.21, -14.973], [-1.121, 3.904, -14.252], [-4.776, 3.119, -13.926], [-8.811, 4.384, -13.71], [-2.181, 1.581, -13.66], [-6.252, 0.691, -13.375], [-11.366, 0.182, -13.309], [-3.99, 0.062, -13.251], [-9.869, 2.209, -13.59], [-7.389, 4.452, -11.748], [-5.894, 2.582, -11.679], [-1.838, 2.678, -11.564], [-3.819, 3.948, -11.458], [-11.452, 4.1, -11.497], [-9.4, 2.934, -11.436], [-7.744, 5.479, -9.644], [-5.806, 1.389, -9.628], [-3.912, -0.005, -9.614], [-1.938, 1.313, -9.644], [-9.657, 1.438, -9.646], [-11.518, 0.006, -9.574], [-7.718, 4.094, -7.721], [-5.783, 2.745, -7.704], [-3.857, 4.087, -7.684], [-1.943, 2.704, -7.719], [-11.55, 4.062, -7.676], [-9.623, 2.715, -7.677], [-1.932, 1.365, -5.775], [-9.622, 1.354, -5.762], [-5.782, 1.369, -5.781], [-0.013, -0.001, -5.766], [-7.698, -0.001, -5.781], [-3.853, 0.01, -5.765], [0.0, 4.08, -3.846], [-7.693, 4.08, -3.846], [-3.846, 4.08, -3.846], [-9.616, 2.72, -3.846], [-5.77, 2.72, -3.846], [-1.923, 2.72, -3.846], [-9.616, 1.36, -1.923], [-5.77, 1.36, -1.923], [-1.923, 1.36, -1.923], [-7.693, 0.0, -1.923], [-3.846, 0.0, -1.923], [0.0, 0.0, -1.923], [-7.693, 4.08, 0.0], [-3.846, 4.08, 0.0], [0.0, 4.08, 0.0], [-5.77, 2.72, 0.0], [-1.923, 2.72, 0.0], [-9.616, 2.72, 0.0], [-5.77, 1.36, 1.923], [-1.923, 1.36, 1.923], [-9.616, 1.36, 1.923], [-3.846, 0.0, 1.923], [0.0, 0.0, 1.923], [-7.693, 0.0, 1.923], [-3.846, 4.08, 3.846], [0.0, 4.08, 3.846], [-7.693, 4.08, 3.846], [-1.923, 2.72, 3.846], [-9.616, 2.72, 3.846], [-5.77, 2.72, 3.846], [-1.92, 1.366, 5.781], [-9.622, 1.355, 5.771], [-5.772, 1.342, 5.75], [-0.01, -0.003, 5.79], [-7.689, -0.004, 5.776], [-3.845, -0.008, 5.774], [-9.616, 2.788, 7.644], [-3.869, 4.029, 7.671], [-1.925, 2.724, 7.714], [-5.772, 2.653, 7.689], [-7.663, 4.055, 7.692], [-0.002, 4.114, 7.755], [-9.542, 1.465, 9.54], [-1.975, 1.264, 9.563], [-7.759, -0.016, 9.603], [-5.748, 1.276, 9.606], [-3.881, 5.277, 9.635], [-11.483, 0.076, 9.677], [-5.3, 2.492, 11.572], [-8.871, 2.14, 11.722], [-3.524, 4.076, 11.64], [-2.224, 2.06, 11.745], [-8.414, 4.881, 11.835], [-11.547, 4.875, 11.947], [-7.062, 3.313, 12.93], [-4.022, 1.325, 13.175], [-9.979, 3.541, 13.187], [-9.995, 0.785, 13.248], [-5.17, 4.755, 13.117], [-1.312, 3.527, 13.322], [-1.249, 0.806, 13.436], [-7.08, 0.681, 13.353], [-8.436, 2.219, 15.386], [-2.659, 4.875, 15.436], [-5.529, 2.221, 15.478], [-11.315, 2.158, 15.471], [-11.302, 4.854, 15.481], [-2.659, 2.177, 15.522], [-8.494, 4.907, 15.466], [-5.483, 4.914, 15.423], [-4.094, 3.548, 17.504], [-1.195, 0.797, 17.539], [-9.852, 3.529, 17.521], [-7.004, 0.836, 17.45], [-6.996, 3.563, 17.462], [-4.088, 0.811, 17.509], [-1.209, 3.537, 17.541], [-9.856, 0.818, 17.521], [-5.571, 2.17, 19.505], [-2.668, 4.907, 19.569], [-11.302, 2.166, 19.549], [-8.396, 4.923, 19.545], [-5.574, 4.913, 19.536], [-2.681, 2.18, 19.545], [-11.281, 4.874, 19.574], [-8.401, 2.198, 19.559], [-4.153, 3.499, 21.556], [-1.205, 0.854, 21.588], [-9.782, 3.584, 21.605], [-7.01, 0.773, 21.658], [-6.959, 3.481, 21.616], [-4.13, 0.831, 21.593], [-1.208, 3.567, 21.576], [-9.881, 0.834, 21.589]]}}], "notes_on_the_results": {"notes": ["the chemical potentials given are in the middle of the range that the two crystals allow; the search could add or remove atoms at those, as if from a reservoir, and the interface energy includes what that gained; had the two crystals been their only source, with pure elements left over, the same cells would give about −1.0 J/m², or less if those elements reacted in turn", "in all of its cells the two crystals have mixed, so the interface isn't abrupt: the barrier there is that of the mixed layer found, and not of the contact's own crystal and face, and the interface energy includes the heat of that reaction, as far as this thin cell and short search let it go"]}, "run_times": ["structure search with the learned potential PET-MAD, 3 runs (89 to 141 atoms): 449 to 858 s each on 16 vCPUs (AMD EPYC).", "r²SCAN relaxation in our DFT code, 3 runs (89 to 141 atoms): 42 to 435 s each on 16 vCPUs (AMD EPYC, Intel Xeon).", "r²SCAN single point in our DFT code (89 atoms): 212 s on 16 vCPUs (AMD EPYC).", "r²SCAN single point in our DFT code, 2 runs (130 to 141 atoms): 147 to 160 s each on 16 vCPUs (Intel Xeon)."]}